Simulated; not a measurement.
{"formula": "CdAl2GeO6", "space_group": "C2/c", "property": "spin–orbit splittings at the band edges", "method": {"name": "r²SCAN with spin–orbit coupling", "program": "dft", "known_error": "In our tests on 11 semiconductors with no atom heavier than tellurium, r²SCAN's split-off energies were typically 5% under the measured ones (in Carrier and Wei, arXiv:cond-mat/0403409), while its gaps are usually too narrow, and its spin splittings have had only one test against measurement (Sakano et al., arXiv:1205.3005)."}, "notes": ["The bands, and so the gap, were made self-consistent with spin–orbit coupling, with no atom moved.", "The crystal has an inversion, which with time reversal keeps every level twofold, so no band's spins are split.", "The remaining notes are on the crystal's structure and ground state.", "The gap in r²SCAN is typically 20 to 30% too narrow, by our tests."], "structure": {"cell": {"a": 8.736, "b": 10.556, "c": 5.787, "beta": 115.53}, "sites": [["Cd", "4e", 0, 0.1068, 0.25], ["Al", "8f", 0.1299, 0.4245, 0.1701], ["Ge", "4e", 0, 0.8076, 0.25], ["O", "8f", 0.1007, 0.2631, 0.0501], ["O", "8f", 0.1184, 0.446, 0.4676], ["O", "8f", 0.1325, 0.0844, 0.6856]], "relaxed_in": "r²SCAN", "starting_structure": "a calculated one from the Alexandria database"}, "values": {"r²SCAN_gap_without_the_coupling_eV": 2.95, "r²SCAN_gap_with_the_coupling_eV": 2.95, "valence_top_at": "Γ", "conduction_bottom_at": "Γ", "valence_spin_splitting_meV": 0, "valence_spin_splitting_coefficient_α_eV_Å": 0, "conduction_spin_splitting_meV": 0, "conduction_spin_splitting_coefficient_α_eV_Å": 0}, "ground_state": {"method": "r²SCAN", "program": "dft", "energy_above_hull_meV_per_atom": 82, "magnetic_order": "none"}, "notes_on_the_results": {"notes": ["Without the coupling, neither edge is a threefold level that lies clear of the other bands, so no split-off energy is given."]}, "run_times": {"this_property": ["r²SCAN+SOC single point with band energies (20 atoms, 36 k-points, with a search for the band edges over many further k-points): 19 s on 16 vCPUs (Intel Xeon)."]}}